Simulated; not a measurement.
{"formula": "CuZn2(AsO4)2", "space_group": "P-1", "property": "orbital make-up of the electronic states", "method": {"name": "r²SCAN, with Löwdin's projections of the states", "program": "our DFT code", "known_error": "In our tests on 61 crystals, our DFT code and VASP agreed within 0.05 eV on a centre and 1 point on a share nine times in ten, but another choice of orbitals often changes a share by 10 to 60% of itself, and typically moves a centre by 0.1 eV, or by 0.3 for an early metal's d and 0.7 for a metal's p."}, "notes": ["Our DFT code projects the states on free atoms' orbitals, made orthogonal by Löwdin's method, and our own script averages over energy, so counts and shares are approximate.", "A shell's centre is the mean energy of the middle 80% of its filled states, over all its element's atoms, and its marks are the means around their 10% and 90% points. Its count includes its share of the bonds, so a formally empty shell has one too.", "What a shell has below the lowest energy that is counted, as in the 2s bands of N, O and F, is left out, so its count can be short.", "In our tests against measurement (in arXiv:1505.05245 and arXiv:2007.11150), r²SCAN put the d states of Zn and Cd 1.6 to 3.2 eV too high.", "Energies are from the valence-band top, and states are counted down to −12 eV, or −17 for Zn 3d and As 4s. A shell may have gaps between its marks, so its centre is a mean and needn't be a level. Weight in a distant band can pull a mark far out, and the centre too.", "The shares of the highest filled and the lowest empty state are means over any states that are degenerate with them. Those within 0.3 eV can differ, since a flatter band nearby can outweigh that state.", "The rest of the states lies in shells that aren't named, such as most elements' outer s, or in no orbital, as between the atoms. Most metals' empty p shells aren't projected on, so their neighbours' counts and shares take in part of that weight.", "The remaining notes are on the crystal's structure and ground state.", "r²SCAN can choose the wrong magnetic order, or give one to a crystal that really has none."], "caution": "The crystal's structure or ground state is in some doubt; see the notes after the results.", "values": {"filled_shells": {"Cu 3d": {"electrons_per_atom": 9.2, "centre_eV": -1.87, "lower_mark_eV": -4.3, "upper_mark_eV": -0.6}, "Zn 3d": {"electrons_per_atom": 9.9, "centre_eV": -4.24, "lower_mark_eV": -5.5, "upper_mark_eV": -2.2}, "As 4s": {"electrons_per_atom": 0.5, "centre_eV": -9.14, "lower_mark_eV": -9.5, "upper_mark_eV": -6.5}, "As 4p": {"electrons_per_atom": 1.2, "centre_eV": -5.27, "lower_mark_eV": -6.5, "upper_mark_eV": -2.4}, "O 2p": {"electrons_per_atom": 5.1, "centre_eV": -3.11, "lower_mark_eV": -6.6, "upper_mark_eV": -0.8}}, "shares_within_0.3_eV_of_the_valence_band_top_percent": {"O 2p": 62, "Cu 3d": 29, "Zn 3d": 4, "As 4p": 1, "the rest": 4}, "shares_within_0.3_eV_of_the_conduction_band_bottom_percent": {"Cu 3d": 63, "O 2p": 29, "As 4p": 1, "As 4s": 1, "the rest": 6}, "shares_of_the_highest_filled_state_percent": {"O 2p": 62, "Cu 3d": 30, "Zn 3d": 4, "the rest": 4}, "shares_of_the_lowest_empty_state_percent": {"Cu 3d": 62, "O 2p": 28, "As 4p": 2, "As 4s": 1, "the rest": 6}}, "structure": {"cell": {"a": 5.072, "b": 5.303, "c": 6.691, "alpha": 69.67, "beta": 86.9, "gamma": 67.95}, "sites": [["Cu", "1a", 0, 0, 0], ["Zn", "2i", 0.2708, 0.2364, 0.3131], ["As", "2i", 0.3638, 0.3602, 0.7751], ["O", "2i", 0.1318, 0.6984, 0.6518], ["O", "2i", 0.2327, 0.2074, 0.0068], ["O", "2i", 0.3166, 0.6284, 0.1664], ["O", "2i", 0.4094, 0.1541, 0.6217]], "relaxed_in": "r²SCAN", "starting_structure": "a measured one from the Crystallography Open Database"}, "ground_state": {"method": "r²SCAN", "program": "our DFT code", "energy_above_hull_meV_per_atom": 0, "magnetic_order": "antiferromagnetic"}, "notes_on_the_results": {"notes": ["The remaining notes are on the crystal's structure and ground state.", "Without a U, the gap in r²SCAN of a compound with moments on an open d shell can be several times too narrow."]}, "run_times": {"this_property": ["Our DFT code, r²SCAN single point with density of states (26 atoms, 60 k-points, 594-point k-mesh for the density of states, spin-polarised): 2.4 min on 16 vCPUs (Intel Xeon)."]}}